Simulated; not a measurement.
{"formula": "Hf3CuAl3Ge2", "space_group": "P-62m", "property": "optical response and colour of a metal", "method": {"name": "r²SCAN", "program": "dft", "known_error": "In our tests on 21 metals, its reflectance near 633 nm missed the measured one by 4 percentage points in the median, but by 19 to 28 in copper, TiN and AuAl₂, and in an earlier test by 38 in VN."}, "notes": ["The spectrum is that of independent particles, without local fields or spin–orbit coupling. The free electrons' damping isn't calculated, but taken as 0.1 eV. The transitions between bands are smeared by 0.1 eV, and their lifetimes, which would smooth peaks and dips, are left out.", "A reflectance is a flat surface's at normal incidence, and the colour is that of its mirror reflection in daylight. They and ε are means over polarisations. The film is free-standing and has that mean ε, and the sunlight is AM1.5G. The sphere is far smaller than the wavelength, and a value for a range is a mean over photon energy.", "The lowest plasmon is taken as the first energy at which ε₁ rises through zero with an ε₂ under 2, or under 5 if that zero is sharp. The strongest peak of energy loss can lie far higher. Over 8 eV ε₁ often grazes zero, so the plasmon can be many eV wide, and another zero could have counted. Its energy hasn't been tested against measurement."], "structure": {"cell": {"a": 6.756, "c": 3.776}, "sites": [["Hf", "3f", 0.3912, 0, 0], ["Cu", "1a", 0, 0, 0], ["Al", "3g", 0.7578, 0, 0.5], ["Ge", "2d", "1/3", "2/3", 0.5]], "relaxed_in": "r²SCAN", "starting_structure": "a calculated one from the Alexandria database"}, "values": {"unscreened_plasma_energy_of_free_electrons_eV": 1.7, "polarisation_of_plasmon_and_onset": "none, as they are those of the mean ε", "lowest_plasmon_eV": 17.92, "interband_onset_eV": null, "reflectance_percent": {"450 nm": 54, "550 nm": 53, "633 nm": 53, "650 nm": 53}, "permittivity_at_633_nm": {"ε1": 8.2, "ε2": 25}, "interband_ε2": {"0.5 eV": 61, "0.75 eV": 46, "1 eV": 45, "1.25 eV": 31, "1.5 eV": 27, "2 eV": 25, "3 eV": 19, "5 eV": 11}, "colour_CIELAB": {"L*": 78, "a*": 0, "b*": 0, "C*": 0}, "sunlight_absorbed_by_an_opaque_piece_percent": 44, "daylight_through_a_10_nm_film_percent": 18, "width_of_hyperbolic_range_eV": 0.0, "absorption_of_a_small_sphere_in_water_um2_per_um3": {"400 to 700 nm": 10, "700 to 1350 nm": 4.1}, "mean_interband_ε2_from_800_to_2500_nm": 40}, "ground_state": {"method": "r²SCAN", "program": "dft", "energy_above_hull_meV_per_atom": 28, "magnetic_order": "none"}, "notes_on_the_results": {"notes": ["The mean ε₁ first rises through zero at 0.11 eV, but with an ε₂ of 176 that is too damped to count as a plasmon. The lowest zero that is sharp, or has little loss, is the plasmon at 17.92 eV.", "The mean ε₂ of the transitions between bands is already over 1 at 0.3 eV, the lowest energy that is looked at, so no onset is given. A clear window, in which it stays under 1 just above the plasmon, is looked for only where the plasmon lies under 5 eV.", "At 633 nm, depending on the polarisation, it reflects 53% across c and 55% along c, a contrast of 2 points.", "The absorption of a small sphere of it in water has no strong, clear peak between 0.5 and 5 eV, but rises to 46 μm² per μm³ by 5 eV. The sphere's plasmon needs ε₁ near −3.5 and a small ε₂.", "From 2.82 eV to 4.23 eV, ε₁ is negative for one polarisation and positive for another. But to count as hyperbolic it has to be larger in size than ε₂ in both, and no such range is 0.05 eV wide. Within that stretch it comes nearest at 3.75 eV, where ε is −3.1 + 16i across c and 4.3 + 23i along c."]}, "run_times": {"this_property": ["r²SCAN single point with independent-particle optics (9 atoms, 588 k-points, 128 bands, k·p interpolation between the k-points): 96 s on 4 vCPUs (AMD EPYC)."]}}